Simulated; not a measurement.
{"material": "amorphous SiO₂/largely crystalline HfO₂ with an oxide layer of 75% Sr and 25% Al", "family": "dipole layers between amorphous silica and largely crystalline hafnia", "design": {"dopant": "Al", "codopant": "Sr", "share": 75}, "added_cations_1e14_per_cm2": {"Al": 1.81, "Sr": 5.44}, "method": "Learned potentials made this structure. NEP89 quenched the two films, and PET-MAD relaxed them, and then, with every mass set to 25 u, melted the middle of the stack at 5000 K, held it at 3200 K for 4.5 ps, cooled it to 1400 K in 9 ps and then to 100 K, and relaxed it. r²SCAN at 500 eV (PAW, Γ point, dipole correction) then relaxed it for up to 12 steps, towards 0.12 eV/Å. Atoms tagged 0 stayed where the potentials put them, and those tagged 2 moved as one body. The undoped stacks' and crystalline oxides' values were calculated beforehand in the DFT code, with the same PAW files. A threshold shift is the vacuum step of a blank, which is the same stack with a layer of HfO₂, less this stack's.", "check_against_measurements": "This method missed its check: for six elements, differences between mean shifts were 0.32 V off, where 0.25 was allowed and predicting no change gives 0.44. That supports a large change's direction, and not its size. The other quantities are unchecked. Measured with Al alone, in other stacks: +40 mV for each 10¹⁴/cm² (Suarez-Segovia et al., IEEE Electron Device Letters), and +0.12 V for 0.56 nm of its oxide (Zheng et al., IEEE Transactions on Electron Devices, 2022). Measured with Sr alone, in other stacks: the most negative of five caps of unknown dose (Kirsch et al., Applied Physics Letters, 2008), whose shifts were 0.25 to 0.6 V in size (Sivasubramani et al., VLSI Symposium 2007).", "limits": "There is no silicon channel, gate metal or fixed charge, and the layer was put at the interface by hand. The potentials have no explicit long-range electrostatics. PET-MAD's energies favour large dipoles more than r²SCAN's do, so it probably exaggerates differences between layers. The slab's free faces can set its gap. The melt's height is fixed by an assumed volume for each oxide, which the added thickness mostly repeats.", "note": "This is one small glass. Its step scatters from glass to glass by 0.6 to 1.2 V, depending on the layer, so only the mean of many is a prediction. A state's shares are as the DFT code divides it among the atoms, and another division would give other shares.", "zero_of_the_shifts": "The blank only adds HfO₂ to HfO₂, which should shift nothing, yet its vacuum step lies 0.26 ± 0.05 V from that of the stack with no layer, for an unknown cause. So the zero of these shifts is unsure by about that much, and those from the blank were mostly more negative than the measured ones.", "threshold_shift_of_all_cells_V": {"mean": -0.864, "standard_error": 0.083, "cells": 128, "mean_from_the_stack_with_no_layer": -0.599}, "r2SCAN": {"vacuum_step_hafnia_less_silica_eV": -0.656, "slab_gap_eV": 4.25, "highest_filled_state_shares": {"O": 0.95, "Si": 0.0, "Hf": 0.02, "Sr": 0.02, "Al": 0.02}, "lowest_empty_state_shares": {"O": 0.4, "Si": 0.0, "Hf": 0.6, "Sr": 0.0, "Al": 0.0}, "threshold_shift_V": -0.078, "largest_force_left_eV_per_angstrom": 0.083, "dopants": {"Al": {"effective_coordination_number": 3.92, "oxygen_bond_angstrom": 1.734, "share_of_its_oxygens_on_Si": 0.14, "share_of_its_oxygens_on_Hf": 0.71}, "Sr": {"effective_coordination_number": 5.45, "oxygen_bond_angstrom": 2.529, "share_of_its_oxygens_on_Si": 0.5, "share_of_its_oxygens_on_Hf": 0.57}}, "Si_O_Si_bridges": 44, "oxygens_on_one_Si": 9, "O_O_bonds": 0}, "structure_from_the_learned_potentials": {"cell_angstrom": [10.5, 10.5, 29.0], "elements": "O O Si O O O O O O O Si O O O Si Si O O Si Si O O Si Si O O Si O Si Si O Si Si Si Si Si O Si Si O Si O Si O O O O O Si O O O O O O Si O O O O O O O Si O O Si O O O O O O Hf Hf Hf O O O Hf O O O O O Hf O O O Hf Hf Hf O O O Hf O O O O O Hf O O O O O O O Hf O O O O Hf O Hf O O Hf Hf O O O Hf O O O O O Hf O Hf Hf Hf Hf O Hf O O O Hf O Hf O O Sr Sr O O Sr O O Sr Al Sr O Al O O Sr", "tags": "10100010110100101111011010000011100011111111101011110000100000100001011122112221211122111112122221211212212122121111121221112222222111121112222111111111111111111", "positions_angstrom": [[8.55, 8.917, 10.16], [10.096, 2.97, 6.25], [1.17, 10.052, 11.591], [10.276, 7.886, 8.373], [8.275, 9.634, 7.73], [0.673, 5.413, 7.492], [8.23, 4.868, 10.623], [6.567, 9.819, 5.585], [1.061, 6.269, 9.935], [1.048, 0.821, 12.599], [7.968, 6.648, 6.599], [6.013, 6.744, 13.401], [10.433, 0.871, 7.795], [6.603, 4.826, 8.591], [6.377, 7.583, 12.119], [10.237, 1.318, 6.24], [4.871, 3.215, 13.533], [1.646, 0.38, 15.163], [7.91, 1.753, 12.097], [1.451, 5.039, 10.946], [8.426, 7.992, 5.743], [3.859, 2.262, 11.325], [8.276, 1.665, 15.089], [3.906, 7.888, 8.149], [5.306, 8.849, 11.878], [9.047, 0.356, 5.616], [1.273, 0.52, 8.626], [5.052, 3.951, 6.77], [8.095, 9.594, 6.117], [8.754, 8.41, 8.682], [6.663, 1.22, 14.831], [3.834, 8.366, 11.192], [3.161, 2.705, 9.906], [2.573, 0.771, 6.086], [4.541, 2.48, 7.22], [5.128, 10.182, 6.25], [3.442, 6.965, 11.71], [0.675, 1.241, 14.203], [8.836, 9.239, 11.689], [7.896, 8.195, 12.508], [6.689, 5.2, 10.202], [2.709, 9.494, 11.836], [5.182, 3.048, 11.993], [2.634, 4.211, 10.16], [1.488, 5.358, 12.493], [2.347, 10.496, 7.522], [8.327, 0.187, 12.142], [4.578, 6.407, 8.0], [9.289, 3.698, 10.217], [0.135, 4.0, 11.02], [6.457, 6.73, 10.723], [5.668, 4.261, 11.044], [7.896, 7.128, 8.168], [5.435, 1.147, 6.932], [3.135, 2.264, 6.424], [9.962, 4.317, 7.212], [8.675, 2.319, 10.782], [4.354, 2.448, 8.827], [2.32, 7.533, 7.91], [6.473, 6.124, 6.242], [8.878, 5.3, 6.489], [1.109, 0.936, 5.405], [4.0, 8.602, 9.598], [0.96, 6.769, 8.386], [9.624, 3.639, 8.659], [4.681, 8.892, 7.136], [5.628, 5.337, 7.393], [1.903, 1.836, 9.375], [3.78, 10.468, 5.326], [10.424, 9.057, 12.072], [0.792, 2.815, 14.432], [0.94, 10.138, 9.969], [5.828, 5.38, 21.663], [7.083, 1.878, 23.244], [8.813, 3.492, 18.158], [5.744, 1.818, 19.409], [8.551, 5.382, 21.85], [5.828, 1.879, 21.662], [5.791, 0.13, 23.619], [5.415, 8.813, 19.416], [5.789, 7.135, 23.619], [1.578, 6.95, 18.689], [2.42, 1.571, 17.739], [9.604, 3.89, 19.984], [0.536, 3.631, 23.611], [9.667, 7.131, 22.137], [1.926, 10.111, 19.096], [4.191, 8.903, 17.824], [4.312, 5.397, 17.874], [8.784, 0.233, 18.372], [6.07, 0.037, 16.457], [7.085, 8.877, 23.244], [5.487, 1.805, 17.462], [3.303, 1.881, 21.859], [5.831, 8.876, 21.661], [9.665, 3.631, 22.136], [0.537, 0.13, 23.612], [6.545, 7.211, 18.72], [8.553, 8.88, 21.851], [8.206, 0.49, 16.454], [6.83, 10.012, 18.462], [4.415, 7.133, 22.149], [4.095, 7.296, 15.423], [8.232, 7.129, 23.667], [2.977, 3.631, 23.671], [7.22, 4.779, 18.288], [5.789, 3.633, 23.62], [4.918, 3.566, 19.963], [8.23, 3.631, 23.663], [1.828, 8.88, 23.244], [9.986, 0.098, 20.046], [0.535, 7.13, 23.612], [4.219, 0.088, 15.709], [1.734, 8.426, 16.566], [5.506, 5.464, 19.423], [1.987, 5.793, 16.211], [1.213, 1.593, 19.382], [0.579, 5.375, 21.655], [10.19, 1.855, 18.059], [1.829, 5.378, 23.243], [7.084, 5.381, 23.244], [9.947, 7.035, 20.077], [4.43, 7.111, 20.066], [7.733, 1.985, 19.081], [9.666, 0.132, 22.138], [3.3, 8.883, 21.858], [2.976, 0.131, 23.674], [3.301, 5.382, 21.857], [0.576, 1.879, 21.657], [8.232, 0.129, 23.666], [4.417, 0.132, 22.15], [9.938, 9.14, 17.914], [0.278, 6.875, 16.679], [2.637, 10.259, 16.898], [0.551, 8.699, 19.5], [4.417, 3.633, 22.147], [6.304, 1.82, 11.855], [3.293, 6.991, 17.198], [1.714, 3.582, 19.384], [0.578, 8.876, 21.657], [8.549, 1.88, 21.85], [1.83, 1.88, 23.243], [2.975, 7.131, 23.672], [0.625, 5.252, 19.575], [10.431, 6.88, 14.751], [8.4, 3.025, 16.045], [4.424, 0.578, 13.402], [1.661, 3.477, 16.61], [6.504, 8.807, 15.479], [8.82, 7.118, 16.864], [9.962, 4.636, 13.581], [10.285, 4.944, 17.662], [9.625, 0.764, 14.546], [8.871, 8.83, 15.025], [7.392, 6.394, 17.402], [5.822, 3.689, 15.763], [4.72, 0.18, 20.028], [5.782, 7.251, 15.055], [8.319, 2.55, 13.458], [6.508, 5.979, 15.973], [2.258, 7.097, 13.836]]}, "structure_after_r2SCAN": {"cell_angstrom": [10.5, 10.5, 29.0], "elements": "O O Si O O O O O O O Si O O O Si Si O O Si Si O O Si Si O O Si O Si Si O Si Si Si Si Si O Si Si O Si O Si O O O O O Si O O O O O O Si O O O O O O O Si O O Si O O O O O O Hf Hf Hf O O O Hf O O O O O Hf O O O Hf Hf Hf O O O Hf O O O O O Hf O O O O O O O Hf O O O O Hf O Hf O O Hf Hf O O O Hf O O O O O Hf O Hf Hf Hf Hf O Hf O O O Hf O Hf O O Sr Sr O O Sr O O Sr Al Sr O Al O O Sr", "tags": "10100010110100101111011010000011100011111111101011110000100000100001011122112221211122111112122221211212212122121111121221112222222111121112222111111111111111111", "positions_angstrom": [[8.525, 8.869, 10.153], [10.096, 2.97, 6.25], [1.241, 9.857, 11.525], [10.276, 7.886, 8.373], [8.275, 9.634, 7.73], [0.673, 5.413, 7.492], [8.21, 4.748, 10.64], [6.567, 9.819, 5.585], [1.075, 6.264, 9.941], [1.222, 0.632, 12.518], [7.968, 6.648, 6.599], [6.139, 6.41, 13.232], [10.433, 0.871, 7.795], [6.603, 4.826, 8.591], [6.449, 7.421, 12.07], [10.237, 1.318, 6.24], [4.942, 2.989, 13.542], [1.855, -0.152, 15.01], [7.97, 1.627, 12.035], [1.514, 4.996, 10.894], [8.426, 7.992, 5.743], [3.868, 2.226, 11.307], [8.469, 1.18, 14.94], [3.906, 7.888, 8.149], [5.331, 8.659, 11.917], [9.047, 0.356, 5.616], [1.273, 0.52, 8.626], [5.052, 3.951, 6.77], [8.095, 9.594, 6.117], [8.754, 8.41, 8.682], [6.866, 0.713, 14.671], [3.895, 8.177, 11.142], [3.165, 2.678, 9.898], [2.573, 0.771, 6.086], [4.541, 2.48, 7.22], [5.128, 10.182, 6.25], [3.569, 6.717, 11.52], [0.901, 0.843, 14.159], [8.858, 9.124, 11.676], [7.953, 8.045, 12.483], [6.69, 5.122, 10.203], [2.738, 9.223, 11.791], [5.213, 2.955, 11.98], [2.652, 4.193, 10.039], [1.679, 5.128, 12.455], [2.347, 10.496, 7.522], [8.299, 0.053, 12.07], [4.578, 6.407, 8.0], [9.315, 3.641, 10.22], [0.167, 3.986, 10.99], [6.509, 6.68, 10.623], [5.656, 4.212, 11.061], [7.896, 7.128, 8.168], [5.435, 1.147, 6.932], [3.135, 2.264, 6.424], [9.962, 4.317, 7.212], [8.78, 2.218, 10.758], [4.354, 2.448, 8.827], [2.32, 7.533, 7.91], [6.473, 6.124, 6.242], [8.878, 5.3, 6.489], [1.109, 0.936, 5.405], [4.074, 8.587, 9.589], [0.96, 6.769, 8.386], [9.624, 3.639, 8.659], [4.681, 8.892, 7.136], [5.628, 5.337, 7.393], [1.894, 1.814, 9.392], [3.78, 10.468, 5.326], [10.447, 8.928, 12.008], [1.074, 2.386, 14.518], [1.007, 10.047, 9.919], [6.143, 4.681, 21.45], [7.398, 1.179, 23.032], [9.149, 2.862, 17.964], [6.071, 1.132, 19.23], [8.866, 4.683, 21.637], [6.144, 1.18, 21.45], [6.106, -0.57, 23.406], [5.743, 8.157, 19.226], [6.104, 6.436, 23.406], [1.902, 6.338, 18.54], [2.723, 0.936, 17.584], [9.948, 3.204, 19.797], [0.851, 2.932, 23.398], [9.982, 6.432, 21.925], [2.203, 9.477, 18.933], [4.512, 8.337, 17.654], [4.62, 4.672, 17.639], [9.079, -0.394, 18.149], [6.325, -0.569, 16.272], [7.4, 8.178, 23.032], [5.711, 1.152, 17.304], [3.618, 1.182, 21.646], [6.147, 8.177, 21.448], [9.981, 2.931, 21.924], [0.852, -0.569, 23.399], [6.819, 6.555, 18.471], [8.868, 8.18, 21.638], [8.442, -0.077, 16.25], [7.136, 9.389, 18.286], [4.73, 6.434, 21.936], [4.458, 6.694, 15.4], [8.548, 6.43, 23.455], [3.293, 2.932, 23.458], [7.529, 4.144, 18.097], [6.105, 2.934, 23.407], [5.236, 2.883, 19.758], [8.546, 2.932, 23.45], [2.143, 8.18, 23.032], [10.237, -0.601, 19.836], [0.851, 6.431, 23.399], [4.485, -0.55, 15.459], [2.097, 7.849, 16.422], [5.815, 4.772, 19.209], [2.304, 5.272, 16.064], [1.496, 0.964, 19.195], [0.894, 4.676, 21.442], [10.485, 1.197, 17.867], [2.144, 4.679, 23.03], [7.4, 4.682, 23.031], [10.248, 6.366, 19.856], [4.727, 6.426, 19.819], [8.039, 1.351, 18.862], [9.981, -0.568, 21.926], [3.616, 8.184, 21.646], [3.292, -0.568, 23.461], [3.617, 4.683, 21.644], [0.891, 1.179, 21.444], [8.547, -0.57, 23.453], [4.732, -0.568, 21.937], [10.253, 8.5, 17.649], [0.598, 6.339, 16.545], [2.943, 9.661, 16.716], [0.827, 8.071, 19.306], [4.733, 2.934, 21.935], [6.371, 1.773, 11.768], [3.626, 6.386, 17.134], [2.05, 2.944, 19.202], [0.893, 8.177, 21.444], [8.864, 1.181, 21.638], [2.145, 1.181, 23.03], [3.29, 6.432, 23.459], [0.932, 4.604, 19.377], [10.792, 6.508, 14.626], [8.604, 2.46, 15.972], [4.573, 0.338, 13.271], [2.249, 2.981, 16.552], [6.863, 8.199, 15.404], [9.14, 6.442, 16.68], [10.297, 4.226, 13.633], [10.635, 4.305, 17.477], [9.833, 0.37, 14.361], [9.215, 8.34, 14.924], [7.708, 5.74, 17.193], [6.071, 3.138, 15.715], [5.028, -0.498, 19.839], [6.107, 6.687, 14.941], [8.452, 2.269, 13.444], [6.886, 5.357, 15.716], [2.645, 6.722, 13.818]]}, "run_times": ["melt and quench of 2 cells with the learned potential PET-MAD, 64 runs (161 atoms): 2,512 to 5,317 s each on 4 vCPUs (AMD EPYC, Intel Xeon).", "r²SCAN relaxation, 128 runs (161 atoms): 124 to 1,238 s each on 16 vCPUs (AMD EPYC, Intel Xeon).", "HSE06 single point, 4 runs (161 atoms): 548 to 778 s each on 16 vCPUs (AMD EPYC, Intel Xeon)."]}